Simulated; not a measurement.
{"formula": "UPtGa", "space_group": "P-62m", "property": "Bader charges", "method": {"name": "r²SCAN, with Bader's analysis of the density", "program": "our DFT code", "known_error": "In our tests on over 100 crystals, our DFT code's and VASP's mean charges of an element differed by 0.01 e in the median, and by about 0.3 e at most, in perchlorates, where our DFT code's match a calculation with all the electrons."}, "notes": ["Sites are numbered by element in the order of the structure's list, and are given only where an element's atoms differ by 0.05 e or more.", "A Bader charge is not an oxidation state: in a salt it's usually smaller, and in an alloy it also counts how the atoms share the space.", "Our own script averages the atoms' charges, and gives any maximum of the density on a bond between two like atoms of a non-metal or metalloid to those atoms.", "Electrons between the atoms, as in an electride, count as an atom's unless the density has a maximum there.", "The values leave out spin–orbit coupling.", "The remaining notes are on the crystal's structure and ground state.", "A partly filled 5f shell has several states in r²SCAN, and a calculation can end in one that is up to 0.1 eV per atom above the lowest, with another gap and another ranking of the magnetic orders. In our tests, r²SCAN's volumes for metals with moments on uranium ran from 4% too small to 7% too large.", "DFT can miss strong correlation in the 5f bands of uranium, so the real states at the Fermi level may be quite different.", "r²SCAN can give a metal moments that are too large, or that the real one lacks, and can choose the wrong order."], "caution": "The crystal's structure or ground state is in some doubt; see the notes after the results.", "structure": {"cell": {"a": 7.134, "c": 4.067}, "sites": [["U", "3f", 0.4185, 0, 0], ["Pt", "1a", 0, 0, 0], ["Pt", "2d", "1/3", "2/3", 0.5], ["Ga", "3g", 0.759, 0, 0.5]], "relaxed_in": "r²SCAN", "starting_structure": "a calculated one from the Materials Project"}, "values": {"mean_charges_e": {"U": 1.54, "Pt": -1.65, "Ga": 0.11}, "charges_of_unlike_sites_e": {"Pt1": -1.56, "Pt2": -1.7}, "mean_basin_volumes_Å3": {"U": 20.4, "Pt": 23.7, "Ga": 15.7}}, "ground_state": {"method": "r²SCAN", "program": "our DFT code", "energy_above_hull_meV_per_atom": 0, "magnetic_order": "antiferromagnetic"}, "notes_on_the_results": {"notes": ["The remaining notes are on the crystal's structure and ground state.", "Learned potentials relaxed some other structures of this formula and put them higher, and DFT didn't calculate them, so one may still be lower.", "The ground state's moments on uranium are the spins alone, without the orbital moments that spin–orbit coupling brings. The real moments on uranium, and their order, may be quite different, and in many such metals they vanish.", "In its magnetic order, a distortion shifts atoms by up to 0.02 Å, which is averaged out in the structure that is given."]}, "run_times": {"this_property": ["Our DFT code, r²SCAN single point with Bader charges (18 atoms, 288 k-points, spin-polarised): 3.3 min on 16 vCPUs (AMD EPYC)."]}}